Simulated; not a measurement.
{"material": "amorphous Ta₀.₆Al₀.₄O₂.₁ on 4H-SiC", "family": "amorphous insulators on GaN and silicon carbide", "design": {"channel": "4H-SiC", "host": "Ta", "guest": "Al", "share": 0.4, "nitrogen": 0}, "what": "one cell of amorphous Ta₀.₆Al₀.₄O₂.₁", "formula": "Al14Ta20O71", "method": "Quenched from the melt with the learned potential PET-MAD, which also gave the vibrations, and relaxed with its cell in r²SCAN (our DFT code). The gap with vibrations is from one snapshot, so its difference from the gap at rest is noisy. A gap is at Γ. It passes over one filled level for every 20 anions, and up to as many empty ones that are spread over fewer than ten atoms. The optical permittivity is from r²SCAN in VASP.", "check_against_measurements": {"summary": "Barriers for holes were compared with 18 photoemission values from three groups, mostly of simple oxides on GaN. A change of insulator within one group's values was 0.63 eV off, against 1.03 eV for predicting no change, but among the metal oxides alone it was hardly better than predicting no change. Barriers for electrons failed the same check (1.6 eV off, no better than no change), and oxynitrides, the interface's own dipole and the other properties are unchecked.", "properties": {"barrier for holes": {"bar": "missed, with an error in a change of 0.63 eV, where 0.5 was allowed and predicting no change gives 1.03", "least_change_taken_as_resolved": "0.65 eV"}}, "failed": {"barrier for electrons": "an error in a change of 1.63 eV, against a bar of 0.50 and 1.60 for predicting no change"}}, "caveats": ["The hybrid's gaps of these glasses can miss those of real films by about 2 eV either way. Silica's is 9.9 eV against a measured 8.9 (Afanas'ev and Stesmans, 2000), and MgO's barriers on GaN are 2.3 eV for holes and 0.1 for electrons, against a measured 1.2 and 2.8 (Supardan and colleagues, 2019)."], "caution": "Some of these results are doubtful; see the notes after them.", "quench_ps": 13.8, "partly_crystallised": false, "density_g_cm3": 5.524, "optical_permittivity_zz": 3.213, "gap_ev": {"r2scan": 4.255, "hse06": 5.378, "dielectric_dependent_pbe0": 6.739, "dielectric_dependent_pbe0_with_vibrations": 6.249}, "cations": {"Al": {"anions_around": 4.5, "median_bond_angstrom": 1.804}, "Ta": {"anions_around": 5.3, "median_bond_angstrom": 1.924}}, "largest_force_left_ev_angstrom": 0.054, "structure_from_learned_potential": {"lattice_angstrom": [[11.425, 0.0, 0.0], [0.0, 11.425, 0.0], [0.0, 0.0, 11.425]], "sites_fractional": [["O", 0.93, 0.2155, 0.2395], ["Al", 0.0284, 0.1294, 0.9971], ["Ta", 0.2271, 0.4549, 0.3355], ["O", 0.9379, 0.6691, 0.1816], ["Al", 0.9684, 0.1023, 0.3556], ["Al", 0.7742, 0.0973, 0.5857], ["O", 0.8688, 0.1555, 0.0183], ["O", 0.4979, 0.221, 0.1784], ["O", 0.2914, 0.0001, 0.7902], ["O", 0.4199, 0.1436, 0.4008], ["O", 0.1588, 0.9301, 0.5381], ["O", 0.485, 0.3165, 0.5708], ["O", 0.9628, 0.4945, 0.8842], ["Ta", 0.8044, 0.7827, 0.1333], ["O", 0.7039, 0.1188, 0.2352], ["Ta", 0.0603, 0.196, 0.6034], ["Al", 0.449, 0.9113, 0.3111], ["Ta", 0.782, 0.2291, 0.1392], ["Al", 0.8588, 0.5274, 0.1971], ["Al", 0.5536, 0.1518, 0.3112], ["O", 0.4543, 0.9295, 0.1613], ["O", 0.0706, 0.8151, 0.7692], ["O", 0.967, 0.246, 0.8507], ["O", 0.5929, 0.3022, 0.3508], ["O", 0.0702, 0.1698, 0.4452], ["Al", 0.4746, 0.3634, 0.2548], ["Ta", 0.1013, 0.6332, 0.1313], ["O", 0.8998, 0.1896, 0.6013], ["O", 0.7456, 0.1407, 0.7524], ["O", 0.546, 0.7977, 0.6451], ["O", 0.6475, 0.1626, 0.5301], ["O", 0.3346, 0.3978, 0.1674], ["O", 0.1327, 0.7978, 0.2181], ["O", 0.2234, 0.5894, 0.2395], ["O", 0.2632, 0.1915, 0.5964], ["Ta", 0.1616, 0.8493, 0.3897], ["O", 0.0928, 0.7402, 0.001], ["Ta", 0.5241, 0.8975, 0.0196], ["Ta", 0.3173, 0.4216, 0.0065], ["O", 0.8631, 0.6984, 0.9517], ["O", 0.5496, 0.483, 0.1961], ["O", 0.4012, 0.2854, 0.9639], ["O", 0.7734, 0.8593, 0.2724], ["Ta", 0.9867, 0.8407, 0.9134], ["Ta", 0.1723, 0.9256, 0.7009], ["O", 0.8337, 0.5119, 0.3487], ["O", 0.1537, 0.3225, 0.2845], ["O", 0.7327, 0.6255, 0.1501], ["O", 0.9346, 0.8827, 0.0872], ["Ta", 0.7961, 0.2415, 0.8612], ["O", 0.6908, 0.8623, 0.0459], ["O", 0.0865, 0.3526, 0.6519], ["O", 0.0829, 0.0668, 0.7016], ["O", 0.1811, 0.5263, 0.0286], ["O", 0.4908, 0.5676, 0.526], ["Ta", 0.0907, 0.6267, 0.5143], ["O", 0.8426, 0.8827, 0.829], ["Al", 0.5132, 0.2006, 0.0246], ["Ta", 0.8009, 0.5474, 0.4983], ["O", 0.2278, 0.7069, 0.4521], ["O", 0.8336, 0.0582, 0.4225], ["O", 0.9361, 0.5625, 0.5822], ["Ta", 0.4144, 0.1613, 0.5599], ["O", 0.7951, 0.389, 0.145], ["O", 0.0745, 0.2822, 0.0365], ["O", 0.0765, 0.5184, 0.3939], ["O", 0.0368, 0.9672, 0.3209], ["O", 0.5216, 0.0566, 0.9806], ["O", 0.575, 0.9966, 0.3531], ["O", 0.1459, 0.6056, 0.6792], ["Al", 0.0409, 0.3207, 0.1833], ["Ta", 0.5494, 0.7123, 0.5056], ["Ta", 0.8159, 0.5675, 0.856], ["O", 0.0361, 0.9945, 0.9156], ["O", 0.7734, 0.3929, 0.81], ["O", 0.7139, 0.422, 0.5488], ["O", 0.4899, 0.7762, 0.373], ["O", 0.4077, 0.8453, 0.9123], ["O", 0.3663, 0.4597, 0.6967], ["O", 0.6792, 0.5481, 0.9417], ["O", 0.0049, 0.4726, 0.1633], ["O", 0.5186, 0.7255, 0.0831], ["O", 0.5986, 0.8973, 0.8273], ["Ta", 0.7199, 0.8414, 0.7335], ["Al", 0.0602, 0.9317, 0.1715], ["Al", 0.3994, 0.446, 0.5402], ["Ta", 0.5752, 0.5795, 0.0708], ["O", 0.0925, 0.0675, 0.1192], ["O", 0.3888, 0.4136, 0.3788], ["O", 0.7099, 0.6879, 0.4842], ["O", 0.3132, 0.8166, 0.6756], ["O", 0.4374, 0.5249, 0.9809], ["O", 0.7504, 0.9424, 0.6128], ["Al", 0.0477, 0.3696, 0.9092], ["Al", 0.7283, 0.9917, 0.3332], ["O", 0.7643, 0.6709, 0.7312], ["O", 0.243, 0.4659, 0.518], ["Al", 0.6263, 0.3077, 0.5001], ["O", 0.1959, 0.3927, 0.8589], ["Ta", 0.4259, 0.9024, 0.755], ["Ta", 0.2069, 0.4573, 0.7009], ["O", 0.4661, 0.0319, 0.6487], ["O", 0.3029, 0.9205, 0.3539], ["O", 0.015, 0.7575, 0.4605], ["O", 0.6711, 0.2428, 0.9976]]}, "structure_after_r2scan": {"lattice_angstrom": [[11.44, 0.135, -0.182], [0.135, 11.18, 0.32], [-0.182, 0.32, 12.077]], "sites_fractional": [["O", 0.9384, 0.2165, 0.2351], ["Al", 0.0356, 0.1467, 0.9979], ["Ta", 0.221, 0.4523, 0.3363], ["O", 0.9349, 0.6707, 0.1765], ["Al", 0.9736, 0.1016, 0.3458], ["Al", 0.7894, 0.0811, 0.5454], ["O", 0.8767, 0.1695, 0.0248], ["O", 0.5012, 0.2243, 0.1774], ["O", 0.3003, 0.9867, 0.7746], ["O", 0.4264, 0.1015, 0.3859], ["O", 0.1632, 0.8834, 0.5423], ["O", 0.4773, 0.2979, 0.5511], ["O", 0.9514, 0.5209, 0.9164], ["Ta", 0.8054, 0.7918, 0.1168], ["O", 0.7139, 0.1246, 0.2311], ["Ta", 0.0664, 0.1739, 0.592], ["Al", 0.4369, 0.9399, 0.3323], ["Ta", 0.7863, 0.2361, 0.1354], ["Al", 0.8561, 0.53, 0.1979], ["Al", 0.5626, 0.1453, 0.2995], ["O", 0.4365, 0.9422, 0.1844], ["O", 0.0834, 0.8142, 0.7916], ["O", 0.9744, 0.2801, 0.8742], ["O", 0.583, 0.2917, 0.3504], ["O", 0.0674, 0.1604, 0.4407], ["Al", 0.4707, 0.3652, 0.2538], ["Ta", 0.0931, 0.6345, 0.1307], ["O", 0.9054, 0.1646, 0.5959], ["O", 0.7593, 0.172, 0.7789], ["O", 0.5616, 0.7802, 0.6737], ["O", 0.6538, 0.1491, 0.5242], ["O", 0.3393, 0.3969, 0.1626], ["O", 0.1241, 0.7911, 0.2191], ["O", 0.2199, 0.5807, 0.2283], ["O", 0.265, 0.1643, 0.5661], ["Ta", 0.1533, 0.8373, 0.3855], ["O", 0.0913, 0.7473, 0.0082], ["Ta", 0.5042, 0.9079, 0.0521], ["Ta", 0.3169, 0.4324, 0.0133], ["O", 0.8507, 0.7313, 0.9618], ["O", 0.5542, 0.4785, 0.1926], ["O", 0.4046, 0.302, 0.9664], ["O", 0.7952, 0.8609, 0.2539], ["Ta", 0.9887, 0.862, 0.9148], ["Ta", 0.188, 0.8913, 0.6963], ["O", 0.8207, 0.5167, 0.339], ["O", 0.1653, 0.3135, 0.2843], ["O", 0.7301, 0.6351, 0.1467], ["O", 0.9359, 0.8967, 0.078], ["Ta", 0.8043, 0.268, 0.878], ["O", 0.6701, 0.8771, 0.056], ["O", 0.1003, 0.3224, 0.6544], ["O", 0.0967, 0.0399, 0.6846], ["O", 0.1609, 0.5144, 0.0276], ["O", 0.4724, 0.5672, 0.5352], ["Ta", 0.0847, 0.6046, 0.5009], ["O", 0.8541, 0.9059, 0.8192], ["Al", 0.5166, 0.2133, 0.0319], ["Ta", 0.7922, 0.5387, 0.4823], ["O", 0.2186, 0.6817, 0.4283], ["O", 0.8406, 0.0518, 0.4076], ["O", 0.9315, 0.5386, 0.5602], ["Ta", 0.4156, 0.1376, 0.5375], ["O", 0.7918, 0.3981, 0.1428], ["O", 0.0898, 0.2908, 0.0472], ["O", 0.0658, 0.5042, 0.3824], ["O", 0.0342, 0.9646, 0.3104], ["O", 0.5117, 0.066, 0.9979], ["O", 0.5939, 0.9885, 0.337], ["O", 0.1416, 0.5902, 0.6589], ["Al", 0.0528, 0.3167, 0.1845], ["Ta", 0.5407, 0.7124, 0.5346], ["Ta", 0.8028, 0.5872, 0.8749], ["O", 0.0371, 0.0168, 0.9138], ["O", 0.764, 0.427, 0.8264], ["O", 0.7073, 0.4102, 0.5311], ["O", 0.4766, 0.8149, 0.4286], ["O", 0.4305, 0.849, 0.9205], ["O", 0.3591, 0.4239, 0.6832], ["O", 0.6605, 0.5856, 0.9487], ["O", 0.0021, 0.4695, 0.1686], ["O", 0.5023, 0.7327, 0.1176], ["O", 0.6078, 0.9331, 0.8068], ["Ta", 0.7273, 0.8593, 0.7338], ["Al", 0.0585, 0.9328, 0.1689], ["Al", 0.3896, 0.4366, 0.5334], ["Ta", 0.5691, 0.5934, 0.0814], ["O", 0.1, 0.0669, 0.113], ["O", 0.3872, 0.4182, 0.3732], ["O", 0.6951, 0.679, 0.4936], ["O", 0.3332, 0.7884, 0.6976], ["O", 0.4262, 0.5484, 0.9945], ["O", 0.7623, 0.9363, 0.6022], ["Al", 0.0591, 0.4068, 0.9394], ["Al", 0.7419, 0.9835, 0.316], ["O", 0.7783, 0.6883, 0.7459], ["O", 0.2342, 0.4543, 0.5078], ["Al", 0.6197, 0.2955, 0.4916], ["O", 0.1937, 0.4107, 0.8595], ["Ta", 0.441, 0.8937, 0.7648], ["Ta", 0.2038, 0.438, 0.7029], ["O", 0.4635, 0.011, 0.6332], ["O", 0.2846, 0.918, 0.3516], ["O", 0.0076, 0.7439, 0.451], ["O", 0.6712, 0.2528, 0.0064]]}, "notes_on_the_results": {"known_limit": "Against 12 measured cases on GaN and SiC, ten of this method's conduction edges were within about 0.8 eV, as often high as low. MgO's was about 3 eV too low, and that of an oxide of Al and Ti 1.5 eV too high. So a change in the barrier for electrons between insulators was no better than predicting none. "}, "run_times": ["r²SCAN and HSE06 on the channel's crystal in our DFT code (8 atoms): 8 s on 16 vCPUs (Intel Xeon).", "melt, quench and vibrations of the glass with PET-MAD, 6 runs (105 atoms): 1,544 to 1,998 s each on 4 vCPUs (AMD EPYC, Intel Xeon).", "r²SCAN relaxation of the glass in our DFT code, 6 runs (105 atoms): 143 to 488 s each on 16 vCPUs (AMD EPYC).", "levels of the glass in our DFT code, once with HSE06 and twice with dielectric-dependent PBE0, 6 runs (105 atoms): 181 to 343 s each on 16 vCPUs (AMD EPYC).", "melt and quench of the insulator on the channel with PET-MAD, 10 runs (273 atoms): 668 to 1,260 s each on 16 vCPUs (AMD EPYC, Intel Xeon).", "r²SCAN relaxation of the stack in our DFT code, 10 runs (369 atoms): 158 to 408 s each on 16 vCPUs (AMD EPYC, Intel Xeon)."]}